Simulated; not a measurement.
{"formula": "Ag3TaI2F6", "space_group": "C2/m", "property": "electric field gradients and quadrupole couplings", "method": {"name": "r²SCAN", "program": "dft", "known_error": "In our tests on 74 crystals, 83 quadrupole couplings of various elements lay typically 10% from the measured ones, and within 25% four times in five, though small ones can be far off."}, "notes": ["The gradients are for atoms at rest. Vzz is the tensor's principal value of largest size. A coupling is the size of eQVzz/h, for the isotope's tabulated quadrupole moment Q (Stone, IAEA, INDC(NDS)-0833, 2021). A site's number counts its element's sites in the structure's order.", "Spin–orbit coupling is left out, which can move the gradients at and beside Ta and I. In our tests it moved some heavy elements' by next to nothing, and Bi's in Bi₂Se₃ by over half.", "The remaining notes are on the crystal's structure and ground state.", "r²SCAN puts Cu's and Ag's filled d levels too high, so such a compound's gap is typically 1 to 2 eV too narrow, and can close."], "structure": {"cell": {"a": 14.233, "b": 7.379, "c": 4.848, "beta": 92.61}, "sites": [["Ag", "2a", 0, 0, 0], ["Ag", "4f", 0.25, 0.25, 0.5], ["Ta", "2d", 0, 0.5, 0.5], ["I", "4i", 0.1883, 0, 0.1265], ["F", "4i", 0.3884, 0, 0.7039], ["F", "8j", 0.0544, 0.3152, 0.732]], "relaxed_in": "r²SCAN", "starting_structure": "a calculated one from the Alexandria database"}, "values": {"sites": {"Ag1": {"Vzz_1e21_V_per_m2": -12.1, "asymmetry": 0.5}, "Ag2": {"Vzz_1e21_V_per_m2": -13.4, "asymmetry": 0.19}, "Ta": {"Vzz_1e21_V_per_m2": 5.93, "asymmetry": 0.08, "isotope": "181Ta", "quadrupole_coupling_size_MHz": 455, "highest_NQR_line_MHz": 97.4}, "I": {"Vzz_1e21_V_per_m2": 20.7, "asymmetry": 0.71, "Vzz_axis": "at 46° to its shortest bond (to Ag)", "isotope": "127I", "quadrupole_coupling_size_MHz": 345, "highest_NQR_line_MHz": 95.7}, "F1": {"Vzz_1e21_V_per_m2": 3.49, "asymmetry": 0.05}, "F2": {"Vzz_1e21_V_per_m2": 3.93, "asymmetry": 0.28}}}, "ground_state": {"method": "r²SCAN", "program": "dft", "energy_above_hull_meV_per_atom": 2, "magnetic_order": "none"}, "notes_on_the_results": {"notes": ["By Löwdin's projections, I's p orbital along the axis of Vzz holds 1.71 electrons, and the two across it 1.83 each on average. These counts move charge from anions to cations, so they compare only between sites with like neighbours, and to about 0.03 electron. In our tests an imbalance of under 0.2 electron followed the gradient poorly."]}, "run_times": {"this_property": ["r²SCAN single point with electric field gradients (12 atoms, 144 k-points): 28 s on 4 vCPUs (Intel Xeon).", "r²SCAN single point (12 atoms, 144 k-points): 38 s on 4 vCPUs (Intel Xeon).", "Together these used 4.4 vCPU-minutes."]}}